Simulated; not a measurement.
{"formula": "YPt7P2", "space_group": "I4/mmm", "property": "Bader charges", "method": {"name": "r²SCAN, with Bader's analysis of the density", "program": "our DFT code", "known_error": "In our tests on over 100 crystals, our DFT code's and VASP's mean charges of an element differed by 0.01 e in the median, and by about 0.3 e at most, in perchlorates, where our DFT code's match a calculation with all the electrons."}, "notes": ["Sites are numbered by element in the order of the structure's list, and are given only where an element's atoms differ by 0.05 e or more.", "A Bader charge is not an oxidation state: in a salt it's usually smaller, and in an alloy it also counts how the atoms share the space.", "Our own script averages the atoms' charges, and gives any maximum of the density on a bond between two like atoms of a non-metal or metalloid to those atoms.", "Electrons between the atoms, as in an electride, count as an atom's unless the density has a maximum there.", "The values leave out spin–orbit coupling."], "structure": {"cell": {"a": 3.997, "c": 20.175}, "sites": [["Y", "2a", 0, 0, 0], ["Pt", "2b", 0, 0, 0.5], ["Pt", "4d", 0, 0.5, 0.25], ["Pt", "8g", 0, 0.5, 0.1076], ["P", "4e", 0, 0, 0.3257]], "relaxed_in": "r²SCAN", "starting_structure": "a calculated one from the Alexandria database"}, "values": {"mean_charges_e": {"Y": 1.82, "Pt": -0.35, "P": 0.32}, "charges_of_unlike_sites_e": {"Pt1": -0.7, "Pt2": -0.11, "Pt3": -0.39}, "mean_basin_volumes_Å3": {"Y": 12.1, "Pt": 18.1, "P": 11.2}}, "ground_state": {"method": "r²SCAN", "program": "our DFT code", "energy_above_hull_meV_per_atom": 63, "magnetic_order": "none"}, "run_times": {"this_property": ["Our DFT code, r²SCAN single point with Bader charges (10 atoms, 675 k-points): 31 s on 4 vCPUs (AMD EPYC)."]}}